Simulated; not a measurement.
{"formula": "LaBO3", "space_group": "P2_1/m", "property": "point defect", "of": {"defect": "N on O's site", "site": ["O", "2e", 0.8264, 0.25, 0.8836]}, "method": {"name": "r²SCAN supercell at one k-point, searched from several starting structures in PBEsol, corrected for its size, and set against HSE06's band edges", "program": "VASP 6.6.1, with our DFT code for the band edges and the permittivity, and pydefect 0.10.1 for the correction", "known_error": "Twenty-four acceptors' levels were 0.26 eV from measured ones on average, and mostly too deep; formation energies were 0.5 eV off for Schottky and Frenkel pairs, nearly all in halides, and a like calculation of neutral oxygen vacancies was 0.8 eV off."}, "notes": ["Each charge's spin was chosen at a k-point that splits degenerate levels, and in PBEsol unless another came close there, so a higher one may be the true one. Only the nearest neighbours are listed, so longer bonds may be left out.", "The remaining notes are on the crystal's structure and ground state.", "A real form can lie above another if it is made at high pressure or temperature. DFT can also misrank two forms, as r²SCAN puts rutile above anatase, and hcp Co above bcc.", "The gap in r²SCAN is typically 20 to 30% too narrow, by our tests."], "caution": "Some of these results are doubtful; see the notes after them.", "values": {"stable_charges": null, "transition_levels": null, "formation_energy_with_fermi_level_at_valence_band_top_eV": null, "formation_energy_with_fermi_level_in_mid_gap_eV": null}, "structure": {"cell": {"a": 4.188, "b": 5.09, "c": 6.339, "beta": 107.87}, "sites": [["La", "2e", 0.12, 0.25, 0.2756], ["B", "2e", 0.4974, 0.25, 0.753], ["O", "2e", 0.8264, 0.25, 0.8836], ["O", "4f", 0.3421, 0.0173, 0.6721]], "relaxed_in": "r²SCAN", "starting_structure": "a measured one from the Crystallography Open Database"}, "ground_state": {"method": "r²SCAN", "program": "our DFT code", "energy_above_hull_meV_per_atom": 16, "magnetic_order": "none"}, "notes_on_the_results": {"notes": ["Charges from +3 to −1 were calculated, in a supercell of 60 atoms whose images lie 10.0 Å apart. There, at one mean-value k-point, away from Γ, VASP relaxed 17 defect structures with PBEsol, and then, with r²SCAN, the best at each charge that the defect held. A relaxation stops, often at its first step in the second functional, once it is predicted to gain under 4 meV more in the first or 8 meV in the second, and that gain is counted. One that runs out of steps may have up to 50 meV left. The size correction (after Kumagai and Oba) uses a static permittivity of 11.9 to 17.5 by axis. Of two sites it is on the one that is lowest at a charge of −1, by 0.07 eV in PBEsol. Its other charges were started only there, and on another site its levels may differ.", "The band edges are HSE06's, by our DFT code, 6.3 eV apart. Aligned by the mean electrostatic potential, HSE06's valence-band top lies 0.76 eV below r²SCAN's, and its conduction-band bottom 0.71 eV above r²SCAN's, whose gap is 4.78 eV with the supercell's settings. Unless it is said below, a deep level stays put while those edges move, so its depth changes by that edge's shift.", "The defect's levels aren't settled, since at a charge of +3 a run didn't finish or didn't settle.", "The study goes on without counting those runs of the defect, so none of the numbers below is settled. That leaves no calculated state at a charge of +3, though one there may be stable. It may lie far lower, so any formation energy below may be far too high, and any charge beyond those that were calculated is a guess. As the Fermi level rises through the gap, the defect's charge goes from +2 to +1, then 0, then −1. (+2/+1) lies 0.32 eV above the valence-band top and 5.93 eV below the conduction-band bottom. (+1/0) lies 1.02 eV above the valence-band top and 5.24 eV below the conduction-band bottom. (0/−1) lies 2.13 eV above the valence-band top and 4.12 eV below the conduction-band bottom. A missing state could only deepen the acceptor level.", "At a charge of −1, it has 1 B at 1.41 Å, where O had 1 B at 1.37 Å. At a charge of 0, with one unpaired electron and 72% of the atoms' spin on one N, it has 1 B at 1.42 Å, where O had 1 B at 1.37 Å. At a charge of +1, with two unpaired electrons and 71% of the atoms' spin on one N, it has 1 B at 1.48 Å, where O had 1 B at 1.37 Å. At a charge of +2, with one unpaired electron and 84% of the atoms' spin on one N and one O, it has 1 B at 1.43 Å and 1 O at 1.47 Å, where O had 1 B at 1.37 Å, and lies 0.4 Å off the site, and one O atom has moved 0.9 Å towards the defect's site.", "Formation energy, not settled: 1.39 eV with the Fermi level in mid-gap (1.04 eV at the valence-band top and −1.74 eV at the conduction-band bottom), under the conditions of growth that favour the defect most, with chemical potentials, counted from the elements at 0 K, of −1.03 eV for N and −3.74 eV for O, in equilibrium with N₂ gas at 1000 K and 1 bar, solid La₂₆O₂₇(BO₃)₈ from the Materials Project and solid BN from the Materials Project. Where the energy is below zero, the defect would form until it had moved the Fermi level.", "At a charge of 0 the defect can capture an electron from the conduction-band bottom, which frees 4.12 eV. Its luminescence isn't settled, since its levels aren't, so these numbers are only for information. The atoms then move, by 4.0 amu^½ Å in mass-weighted distance, and give 1.33 eV to phonons, so the emission peaks at 2.79 eV. Of that relaxation, 0.49 eV is the correction for the cell's size, mostly for the ions' polarisation beyond it. The motion and its forces are only those within the cell. By the forces that set off that motion, the phonons' mean energy is 66 meV, and so the Huang–Rhys factor is 20. That makes the band 0.70 eV wide at half its height in the cold, and 0.75 eV at 300 K. The two states' parabolas cross 1.5 eV up, which is the classical barrier to capture without light. Any error in HSE06's gap passes into these energies.", "At a charge of +3 at least one starting structure didn't settle, or rearranged the whole cell, and is left out. Much of the conduction-band bottom lies on La, whose 4f levels r²SCAN misplaces, so the defect's levels are less sure than usual.", "The remaining notes are on the crystal's structure and ground state.", "The crystal lies 16 meV per atom above another structure of this formula, a measured one (COD 2208746) in space group Pnma."]}, "run_times": {"this_property": ["Our DFT code, r²SCAN single point (10 atoms, 72 k-points): 7 s on 4 vCPUs (AMD EPYC).", "Our DFT code, HSE06 single point with band energies (10 atoms, 40 k-points, bands at 3 k-points): 35 s on 16 vCPUs (AMD EPYC).", "Our DFT code, r²SCAN single point with band energies (10 atoms, 144 k-points, bands at 4 k-points): 9 s on 4 vCPUs (AMD EPYC).", "Our DFT code, r²SCAN DFPT Γ-point phonons, permittivity and Born charges with their ground state (10 atoms, 72 k-points, further k-points of its own for the field's response): 13 s on 16 vCPUs (AMD EPYC).", "pydefect, finite-size charge corrections, 20 runs: 2 to 3 s each on 4 vCPUs (AMD EPYC), summing to 48 s.", "Its runs, timed or not, include those on the perfect crystal, and any on an element, but not those behind its hull of competing phases."]}}